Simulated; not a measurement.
{"material": "amorphous Si₉₅B₅ oxynitride with 59% N", "nominal_atomic_percent": {"B": 1.98, "N": 35.63, "O": 24.76, "Si": 37.62}, "how_its_cells_were_made": "The learned potential PET-MAD-S 1.6 cooled 6 melts of about 101 atoms (starting temperature 4000 to 4400 K) at 110 to 120 K/ps, with its pressure corrected to DFT's, to 45% of their starting temperature, and then to 300 K in a few ps. VASP, in r²SCAN+rVV10 without spin, then relaxed each glass's atoms and volume at 0 K. Springs kept the hot anions from pairing. So fast a quench leaves more disorder than a real glass has, and the composition may really crystallise or unmix.", "caution": "Some of these results are doubtful; see the notes after them.", "cells": 6, "density": {"method": "The volume that VASP's r²SCAN+rVV10 gave after the learned potential's quench.", "known_error": "It was 4% from the measured density (root mean square) in 45 oxide glasses and dense films.", "g_per_cm3": 2.88}, "thermal_conductivity": {"method": "Calculated by the harmonic theory of Allen and Feldman, in r²SCAN+rVV10 without spin, by our plane-wave PAW DFT code. That relaxed each cell's atoms again at its volume, to 0.003 eV/Å, and found its force constants by perturbation theory, at 500 eV and Γ. They were interpolated to 4×4×4 wavevectors, with the long-ranged forces of the Born charges. A mode's diffusivity sums its couplings to the others by the heat flux, and we gave that sum's delta function a Gaussian's standard deviation of 1.8 meV, which is four spacings of the lower half of the modes. The modes have Bose–Einstein statistics, and the structure is frozen at every temperature. Anharmonicity, the long free paths of sound waves, any electrons' heat and a film's interfaces are left out.", "known_error": "It usually reads low, and it failed its check on films. For about 55 bulk oxide glasses at room temperature, it gave a median 0.8 of the measured value, and 0.65 to 1.1 for eight in ten. About a quarter of those were measured as diffusivities, which we multiplied by our own heat capacities. For 19 oxide and nitride films the median was 0.8 too, but that range was 0.5 to 1.6, and it predicted the changes between one laboratory's films no better than assuming none. In–Zn and In–Ga–Zn oxides read 0.45 to 0.75, and no oxide of Hf or Zr could be checked. Other temperatures are nearly unchecked, and the cold values can be much lower still, as Si₃N₄'s was at 100 K.", "numerical_tests": "In tests on three to fourteen oxide cells each, other k-points, a higher cutoff or HSE06 moved the value at 300 K by under 2%. Twice the atoms moved Al₂O₃'s by 2%, and SiO₂'s by −1 ± 8%. VASP's force constants, with our own sum, agreed within 3% in two cells.", "cautions": ["Some of these results are doubtful; see the notes after them."], "at_300_k_w_per_m_k": 1.27, "its_standard_error_over_the_cells": 0.03, "by_cell_at_300_k_w_per_m_k": {"1": 1.32, "2": 1.33, "3": 1.17, "4": 1.21, "5": 1.26, "6": 1.32}, "thermal_diffusivity_at_300_k_mm2_per_s": 0.626, "by_temperature_w_per_m_k": {"100 K": 0.475, "150 K": 0.757, "200 K": 0.976, "250 K": 1.14, "300 K": 1.27, "400 K": 1.44, "500 K": 1.55, "600 K": 1.61}, "notes_on_the_results": {"cautions": ["In every cell, halving or doubling the Gaussian changes the value at 100 K by 11 to 14%."]}}, "minimum_thermal_conductivity": {"method": "Cahill and Pohl's formula, for comparison, with the speeds of sound from Voigt's averages of VASP's r²SCAN+rVV10 elastic constants. For those a learned potential proposed how the ions follow a strain.", "known_error": "For about 75 oxides and nitrides, the value at 300 K was a median 1.0 times the measured one, and 0.7 to 1.6 for eight in ten. Such cells' Young's moduli average about a fifth under the measured ones, so the speeds are probably a tenth low.", "longitudinal_and_transverse_speeds_km_per_s": [8.96, 5.21], "at_300_k_w_per_m_k": 1.5, "at_high_temperature_w_per_m_k": 2.1}, "thermodynamics": {"method": "Our harmonic sums over the same r²SCAN+rVV10 modes of our DFT code, at constant volume.", "known_error": "They weren't checked against measurements. They leave out anharmonicity, expansion, the glass transition and the configurational entropy.", "heat_capacity_j_per_g_k": {"100 K": 0.182, "150 K": 0.334, "200 K": 0.474, "250 K": 0.597, "300 K": 0.702, "400 K": 0.862, "500 K": 0.969, "600 K": 1.04}, "vibrational_entropy_at_300_k_j_per_k_and_mole_of_atoms": 10.7, "zero_point_energy_mev_per_atom": 111.0}, "vibrations": {"method": "Our sums over the same harmonic r²SCAN+rVV10 modes and Allen–Feldman diffusivities of our DFT code, with the cells pooled. A participation ratio is 1 where all atoms share a mode's energy equally.", "known_error": "They weren't checked against measurements. In four cells of various glasses, VASP's wavenumbers agreed within about 5 cm⁻¹ (root mean square). So small a cell describes the lowest band poorly, and overstates a localised mode's participation ratio.", "columns": ["per cent of the modes", "their mean diffusivity in mm²/s", "per cent of the conductivity at 300 K", "their mean participation ratio at Γ", "per cent of the infrared intensity at Γ, by the Born charges of every cell"], "by_wavenumber_per_cm": {"0 to 100": [1.3, 2.117, 7.8, 0.29, 0.1], "100 to 200": [8.2, 0.917, 20.7, 0.46, 0.5], "200 to 300": [11.7, 0.756, 22.5, 0.47, 1.2], "300 to 400": [13.0, 0.658, 19.6, 0.49, 3.1], "400 to 500": [11.9, 0.531, 12.5, 0.46, 6.3], "500 to 600": [7.7, 0.478, 6.2, 0.43, 5.8], "600 to 700": [7.9, 0.398, 4.3, 0.37, 5.6], "700 to 800": [8.7, 0.257, 2.4, 0.31, 11.8], "800 to 900": [8.3, 0.219, 1.5, 0.25, 21.7], "900 to 1000": [7.8, 0.223, 1.1, 0.2, 20.1], "1000 to 1100": [6.9, 0.251, 0.8, 0.2, 12.5], "1100 to 1200": [4.3, 0.24, 0.4, 0.12, 6.6], "1200 to 1300": [1.7, 0.14, 0.1, 0.05, 2.6], "1300 to 1400": [0.4, 0.069, 0.0, 0.03, 1.1], "1400 to 1500": [0.2, 0.028, 0.0, 0.02, 0.6], "1700 to 1800": [0.1, 0.044, 0.0, 0.02, 0.4]}}, "dielectric_response": {"method": "Perturbation theory in r²SCAN+rVV10 by our DFT code, on a shifted 2×2×2 mesh, with the ions' part from the harmonic modes at Γ. One soft mode can dominate that part in a cell, so these are medians over every cell.", "known_error": "These weren't themselves checked against measurements. In 356 oxide cells both constants were a median 2% above those of a method in VASP, whose static constant erred by about 25% against measured oxides. That one was 1.6 to 1.8 times too high for five of nine films with much La or Zr, and only 0.4 to 0.6 of the four highest measured constants, those of Nb₂O₅, SrTa₂O₆, LaLuO₃ and a bismuth borate.", "electronic_dielectric_constant": 3.37, "static_dielectric_constant": 7.19, "mean_born_charges_e": {"B": 2.1, "N": -2.28, "O": -1.91, "Si": 3.3}}, "notes_on_the_results": {"caution": ["In these cells, as last relaxed in r²SCAN+rVV10 by our DFT code, boron has only two neighbours within 2 Å at 1 of 12 sites. The learned potential's fast quench often leaves such atoms, which a real glass needn't have. In r²SCAN+rVV10, cells with them typically have a harmonic mode at 1,800 to 2,100 cm⁻¹, which cells without them lack."]}, "run_times": ["r²SCAN+rVV10 relaxation, perturbation theory with a field and Allen–Feldman sums in our DFT code, 6 runs (101 atoms): 330 to 447 s each on 16 vCPUs (AMD EPYC, Intel Xeon)."]}